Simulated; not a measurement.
{"formula": "RbNbO3", "space_group": "Amm2", "property": "phonon spectrum", "method": {"name": "harmonic phonons by finite displacements in r²SCAN", "program": "The DFT code for the forces and phonopy 4.13 for the interpolation, with our own scripts for the force constants and sums", "known_error": "In our tests of r²SCAN on insulators without moments, the highest optical frequency at Γ, without any longitudinal shift, was typically 1.3% from the measured one (91 crystals) and the entropy at 298 K 1.2% (62), with nine in ten within about 6 and 4%, but one soft polar mode was 30% too low."}, "notes": ["The force constants are from frozen waves at 12 distinct wavevectors, on a superlattice that is at least 14 Å across.", "The LO–TO splitting is from Born charges and ε∞ found by perturbation theory with r²SCAN.", "The optical frequencies at Γ are without the shift of the longitudinal modes.", "The sums over the modes are given whether or not the crystal survives to each temperature, and leave out anharmonicity and thermal expansion.", "An instability between the calculated wavevectors could be missed, as could a weak one to a uniform strain.", "The Debye temperature is that of a Debye spectrum with the same mean frequency, and can lie far from the usual one, which rests on the sound waves.", "Wavevectors q are in the reciprocal axes of the conventional cell.", "The remaining notes are on the crystal's structure and ground state.", "The measured crystal that matches it was made under high pressure, and may be only metastable at normal pressure.", "A real form can lie above another if it is made at high pressure or temperature. DFT can also misrank two forms, as r²SCAN puts rutile above anatase, and hcp Co above bcc.", "The gap in r²SCAN is typically 20 to 30% too narrow, by our tests."], "caution": "Some of these results are doubtful; see the notes after them.", "structure": {"cell": {"a": 3.981, "b": 5.865, "c": 5.907}, "sites": [["Rb", "2a", 0, 0, 0], ["Nb", "2b", 0.5, 0, 0.4781], ["O", "2a", 0, 0, 0.5239], ["O", "4e", 0.5, 0.2395, 0.2741]], "relaxed_in": "r²SCAN", "starting_structure": "a measured one from the Crystallography Open Database"}, "values": {"has_imaginary_modes": false, "highest_frequency_cm-1": 872, "optical_frequencies_at_gamma_cm-1": [86, 162, 165, 173, 280, 307, 322, 328, 347, 463, 540, 640], "highest_longitudinal_frequency_at_gamma_cm-1": 798, "frequencies_at_zone_boundary_cm-1": {"q = (0, 0, 1)": [70, 93, 117, 129, 190, 217, 239, 313, 325, 338, 380, 383, 433, 692, 854], "q = (0, 1/2, 1/2)": [71, 123, 128, 132, 143, 195, 203, 287, 330, 335, 347, 428, 433, 586, 826], "q = (1/2, 1/2, 1/2)": [103, 117, 127, 172, 203, 207, 270, 303, 347, 364, 400, 438, 563, 608, 843], "q = (1/2, 0, 0)": [127, 127, 140, 141, 146, 244, 299, 317, 342, 346, 350, 466, 525, 604, 775], "q = (1/2, 0, 1)": [134, 136, 138, 174, 195, 198, 212, 219, 356, 408, 414, 422, 560, 682, 871]}, "dispersion_cm-1": {"(ζ, 0, 0)": {"ζ = 0": [0, 0, 0, 159, 162, 165, 280, 307, 322, 328, 347, 412, 540, 640, 751], "ζ = 1/8*": [41, 45, 76, 162, 164, 171, 283, 310, 324, 330, 348, 418, 539, 635, 763], "ζ = 1/4*": [79, 83, 120, 160, 160, 202, 290, 316, 332, 335, 349, 435, 536, 623, 781], "ζ = 3/8*": [109, 111, 140, 151, 152, 232, 296, 318, 339, 342, 349, 456, 529, 610, 781], "ζ = 1/2": [127, 127, 140, 141, 146, 244, 299, 317, 342, 346, 350, 466, 525, 604, 775]}, "(0, ζ, 0)": {"ζ = 0": [0, 0, 0, 86, 164, 165, 173, 281, 307, 322, 347, 401, 463, 640, 798], "ζ = 1/4*": [48, 50, 78, 105, 154, 174, 180, 285, 313, 324, 341, 408, 456, 652, 806], "ζ = 1/2": [66, 85, 126, 131, 138, 194, 219, 273, 325, 331, 351, 415, 435, 676, 827], "ζ = 3/4*": [70, 104, 109, 129, 176, 213, 248, 278, 329, 335, 375, 404, 424, 689, 846], "ζ = 1": [70, 93, 117, 129, 190, 217, 239, 313, 325, 338, 380, 383, 433, 692, 854]}, "(0, 0, ζ)": {"ζ = 0": [0, 0, 0, 86, 162, 167, 173, 280, 307, 323, 328, 438, 463, 540, 798], "ζ = 1/4*": [14, 47, 87, 103, 161, 163, 181, 277, 312, 327, 333, 441, 456, 570, 807], "ζ = 1/2": [58, 64, 125, 133, 168, 178, 220, 259, 324, 325, 354, 435, 443, 629, 828], "ζ = 3/4*": [68, 86, 124, 129, 182, 222, 231, 279, 325, 334, 374, 404, 438, 675, 847], "ζ = 1": [70, 93, 117, 129, 190, 217, 239, 313, 325, 338, 380, 383, 433, 692, 854]}}, "density_of_states": {"bin_width_cm-1": 50, "percent_of_modes": [0, 5, 17, 13, 8, 9, 10, 9, 8, 2, 2, 3, 3, 2, 0, 1, 5, 1]}, "mean_frequency_cm-1": 324, "mean_frequency_by_element_cm-1": {"Rb": 132, "Nb": 247, "O": 414}, "debye_temperature_of_the_mean_frequency_K": 622, "widest_gap_cm-1": 59, "branch_groups": [{"branches": 14, "range_cm-1": [0, 692], "kinetic_energy_percent": {"O": 58, "Rb": 21, "Nb": 21}}, {"branches": 1, "range_cm-1": [751, 872], "kinetic_energy_percent": {"O": 93}}], "zero_point_energy_meV_per_atom": 60.3, "vibrational_free_energy_meV_per_atom": {"50 K": 60, "100 K": 58, "200 K": 48, "298 K": 30, "600 K": -64, "1000 K": -245}, "vibrational_entropy_J_per_K_mol_atoms": {"50 K": 1.3, "100 K": 5.5, "200 K": 14.4, "298 K": 21.7, "600 K": 37.0, "1000 K": 49.2}, "isochoric_heat_capacity_J_per_K_mol_atoms": {"50 K": 3.3, "100 K": 9.2, "200 K": 16.5, "298 K": 19.9, "600 K": 23.4, "1000 K": 24.3}, "isochoric_specific_heat_at_298_K_J_per_g_K": 0.44, "mean_on_site_force_constant_N_per_m": {"Rb": 94, "Nb": 490, "O": 196}, "rms_displacement_along_one_axis_at_298_K_Å": null, "rms_displacement_along_one_axis_at_0_K_Å": null, "rms_displacement_by_axis_at_298_K_Å": null}, "ground_state": {"method": "r²SCAN", "program": "dft", "energy_above_hull_meV_per_atom": 28, "magnetic_order": "none"}, "notes_on_the_results": {"notes": ["No mode is imaginary at the wavevectors that were calculated. Between them the interpolation dips to 5i cm⁻¹ in a few modes, which is probably its own error.", "The zone's boundary is listed only where a wave doubles the cell. The softest mode there has 99% of its kinetic energy on Nb, and moves the atoms mostly along a. Nb moves furthest.", "The displacements are unsettled and may be far off, and the sums at 50 to 200 K are less sure than the rest, since they rest on the longest waves, which the interpolation makes too soft.", "The dispersion's lines are in the reciprocal axes of the conventional cell, and run from Γ up to the wave that doubles the primitive cell. A point with * is interpolated, which is least sure for the lowest branches, and can make a real mode imaginary. At ζ = 0 the longitudinal modes have their shift for that direction. Here the interpolation may well make the lowest modes too soft.", "The remaining notes are on the crystal's structure and ground state.", "The crystal lies 28 meV per atom above another structure of this formula, a measured one (COD 1530739) in space group P-1."]}, "run_times": {"this_property": ["r²SCAN single point, 44 runs: from 13 s (5 atoms, 256 k-points) to 42 s (10 atoms, 128 k-points) on 4 vCPUs (Intel Xeon), summing to 20 min.", "r²SCAN single point, 49 runs (20 atoms, 64 k-points): 9 to 21 s each on 16 vCPUs (Intel Xeon), summing to 11 min.", "r²SCAN DFPT permittivity and Born charges with their ground state (5 atoms, 128 k-points, further k-points of its own for the field's response): 20 s on 4 vCPUs (Intel Xeon).", "phonopy, phonon spectrum and thermal properties from given force constants (5 atoms): 2 s on 4 vCPUs (Intel Xeon).", "phonopy, phonon density of states from given force constants (5 atoms): 1 s on 4 vCPUs (Intel Xeon).", "phonopy, phonon dispersion from given force constants (5 atoms): 1 s on 4 vCPUs (Intel Xeon).", "Together these used 4.3 vCPU-hours."]}}